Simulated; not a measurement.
{"formula": "Zr10Ga6N", "space_group": "P-31m", "property": "surface energy and work function", "of": {"face": "(0 0 0 1)", "terminations": ["2 Zr, with 3 Ga at 1.40 Å beneath it as cut", "3 Ga, with 3 Zr at 0.09 Å beneath it as cut"]}, "method": {"name": "r²SCAN on a slab", "program": "dft", "known_error": "In our r²SCAN tests, work functions were 0.2 eV too low on average and up to 0.7 (37 faces of 16 crystals), and five elements' mean surface energies within 21% of measurement; compounds' are untested."}, "notes": ["The surface stress is rough: in our test on one face of a metal, it went from 0.8 to 1.9 N/m with the mesh and the thickness.", "The slab's two sides differ, so its energy and stress are their means, and any pair of numbers is in the order of the terminations.", "The slab is bare and stoichiometric. A learned potential (PET-OMat) chose its cut and starting positions, from which r²SCAN relaxed it, with its middle held. A reconstruction may have been missed, and no other thickness was tried."], "values": {"mean_surface_energy_J_per_m2": 1.73, "work_function_eV": [2.92, 4.27], "mean_tensile_surface_stress_averaged_over_directions_N_per_m": 1.0, "outer_atoms_move_out_from_slab_middle_A": [{"Zr": -0.08}, {"Ga": -0.04}]}, "structure": {"cell": {"a": 8.08, "c": 5.714}, "sites": [["Zr", "2c", "1/3", "2/3", 0], ["Zr", "2d", "1/3", "2/3", 0.5], ["Zr", "6k", 0.2333, 0, 0.2387], ["Ga", "6k", 0.3972, 0, 0.7453], ["N", "1a", 0, 0, 0]], "relaxed_in": "r²SCAN", "starting_structure": "a guess, made by putting other elements into another crystal's structure, and relaxing or resizing it with learned potentials", "slab": {"atoms": 34, "thickness_A": 11.4, "surface_cell": {"a": 8.08, "b": 8.08, "gamma": 120.0}}}, "ground_state": {"method": "r²SCAN", "program": "dft", "energy_above_hull_meV_per_atom": 7, "magnetic_order": "none"}, "notes_on_the_results": {"notes": ["The cut breaks 24.8 Zr–Zr (2.86 to 3.53 Å) and 21.2 Zr–Ga (2.85 to 3.18 Å) bonds per nm², besides 5.3 Ga–Ga (3.26 Å) contacts, for the two new faces together.", "Another cut of this face gives 1.7 J/m²."]}, "run_times": {"this_property": ["The learned potential PET-OMat, first guess at the structure, which DFT may not use (17 atoms): 8 s on 4 vCPUs (AMD EPYC).", "The learned potential PET-OMat, screening and relaxations of candidate slabs, 4 runs (at most 112 atoms): from 59 s (1 face) to 5.2 min (13 faces) on 16 vCPUs, summing to 9.3 min.", "r²SCAN relaxation in a fixed cell, 5 runs (cell with vacuum): from 43 s (34 atoms, 25 k-points, 5 steps) to 2.7 min (51 atoms, 20 k-points, 7 steps) on 16 vCPUs (Intel Xeon), summing to 8.2 min.", "r²SCAN single point, 9 runs: from 24 s (17 atoms, 588 k-points) to 2.6 min (51 atoms, 42 k-points, cell with vacuum) on 16 vCPUs, summing to 12 min.", "Together these used 7.9 vCPU-hours.", "These runs were for 5 cuts of its faces together."]}}